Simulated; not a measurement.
{"formula": "LaTiGe3", "space_group": "P6_3/mmc", "property": "surface energy and work function", "of": {"face": "(0 0 0 1)", "terminations": ["Ti, with LaGe3 at 1.49 Å beneath it as cut", "LaGe3, with Ti at 1.49 Å beneath it as cut"]}, "method": {"name": "r²SCAN on a slab", "program": "dft", "known_error": "In our r²SCAN tests, work functions were 0.2 eV too low on average and up to 0.7 (37 faces of 16 crystals), and five elements' mean surface energies within 21% of measurement; compounds' are untested."}, "notes": ["The surface stress is rough: in our test on one face of a metal, it went from 0.8 to 1.9 N/m with the mesh and the thickness.", "The cut breaks 17.5 La–Ge (3.32 Å), 8.7 Ti–Ge (2.62 Å) and 2.9 Ti–Ti (2.97 Å) bonds per nm², for the two new faces together.", "The slab's two sides differ, so its energy and stress are their means, and any pair of numbers is in the order of the terminations.", "The slab is bare and stoichiometric. A learned potential (PET-OMat) chose its cut and starting positions, from which r²SCAN relaxed it, with its middle held. A reconstruction may have been missed, and no other thickness was tried."], "structure": {"cell": {"a": 6.298, "c": 5.945}, "sites": [["La", "2c", "1/3", "2/3", 0.25], ["Ti", "2a", 0, 0, 0], ["Ge", "6h", 0.8024, 0.6048, 0.25]], "relaxed_in": "r²SCAN", "starting_structure": "a calculated one from the Materials Project", "slab": {"atoms": 30, "thickness_A": 17.8, "surface_cell": {"a": 6.3, "b": 6.3, "gamma": 120.0}}}, "values": {"mean_surface_energy_J_per_m2": 1.3, "work_function_eV": [2.65, 3.6], "mean_tensile_surface_stress_averaged_over_directions_N_per_m": 0.3, "outer_atoms_move_out_from_slab_middle_A": [{"Ti": -0.18}, {"La": -0.16, "Ge": -0.02}]}, "ground_state": {"method": "r²SCAN", "program": "dft", "energy_above_hull_meV_per_atom": 0, "magnetic_order": "none"}, "notes_on_the_results": {"notes": ["Another cut of this face gives 1.33 J/m²."]}, "run_times": {"this_property": ["The learned potential PET-OMat, first guess at the structure, which DFT may not use (10 atoms): 8 s on 4 vCPUs (AMD EPYC).", "The learned potential PET-OMat, screening and relaxations of candidate slabs, 3 runs (at most 112 atoms): from 27 s (1 face) to 3.7 min (12 faces) on 16 vCPUs, summing to 4.8 min.", "r²SCAN relaxation in a fixed cell, 5 runs (cell with vacuum): from 35 s (30 atoms, 36 k-points, 5 steps) to 4.0 min (60 atoms, 15 k-points, 6 steps) on 16 vCPUs (AMD EPYC), summing to 9.5 min.", "r²SCAN single point, 8 runs: from 32 s (20 atoms, 495 k-points) to 3.6 min (60 atoms, 35 k-points, cell with vacuum) on 16 vCPUs (AMD EPYC), summing to 13 min.", "r²SCAN single point, 2 runs (10 atoms): 26 s (891 k-points) and 2.2 min (1,080 k-points) on 4 vCPUs (AMD EPYC).", "Together these used 7.5 vCPU-hours.", "These runs were for 5 cuts of its faces together."]}}